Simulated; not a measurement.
{"formula": "Zr4In3Al", "space_group": "P4/mmm", "property": "optical response and colour of a metal", "method": {"name": "r²SCAN", "program": "dft", "known_error": "In our tests on 21 metals, its reflectance near 633 nm missed the measured one by 4 percentage points in the median, but by 19 to 28 in copper, TiN and AuAl₂, and in an earlier test by 38 in VN."}, "notes": ["The spectrum is that of independent particles, without local fields or spin–orbit coupling. The free electrons' damping isn't calculated, but taken as 0.1 eV. The transitions between bands are smeared by 0.1 eV, and their lifetimes, which would smooth peaks and dips, are left out.", "A reflectance is a flat surface's at normal incidence, and the colour is that of its mirror reflection in daylight. They and ε are means over polarisations. The film is free-standing and has that mean ε, and the sunlight is AM1.5G. The sphere is far smaller than the wavelength, and a value for a range is a mean over photon energy.", "The lowest plasmon is taken as the first energy at which ε₁ rises through zero with an ε₂ under 2, or under 5 if that zero is sharp. The strongest peak of energy loss can lie far higher. Over 8 eV ε₁ often grazes zero, so the plasmon can be many eV wide, and another zero could have counted. Its energy hasn't been tested against measurement."], "structure": {"cell": {"a": 3.106, "c": 17.624}, "sites": [["Zr", "2g", 0, 0, 0.1264], ["Zr", "2g", 0, 0, 0.3867], ["In", "1c", 0.5, 0.5, 0], ["In", "2h", 0.5, 0.5, 0.2556], ["Al", "1d", 0.5, 0.5, 0.5]], "relaxed_in": "r²SCAN", "starting_structure": "a calculated one from the Alexandria database"}, "values": {"unscreened_plasma_energy_of_free_electrons_eV": 4.47, "least_unscreened_plasma_energy_over_polarisations_eV": 2.57, "polarisation_of_plasmon_and_onset": "across c", "lowest_plasmon_eV": 14.66, "interband_onset_eV": null, "reflectance_percent": {"450 nm": 46, "550 nm": 46, "633 nm": 49, "650 nm": 49}, "permittivity_at_633_nm": {"ε1": 2.5, "ε2": 17}, "interband_ε2": {"0.5 eV": 48, "0.75 eV": 21, "1 eV": 23, "1.25 eV": 20, "1.5 eV": 19, "2 eV": 16, "3 eV": 16, "5 eV": 12}, "colour_CIELAB": {"L*": 74, "a*": 2, "b*": 1, "C*": 2}, "sunlight_absorbed_by_an_opaque_piece_percent": 46, "daylight_through_a_10_nm_film_percent": 28, "width_of_hyperbolic_range_eV": 0.0, "absorption_of_a_small_sphere_in_water_um2_per_um3": {"400 to 700 nm": 14, "700 to 1350 nm": 6.7}, "mean_interband_ε2_from_800_to_2500_nm": 24}, "ground_state": {"method": "r²SCAN", "program": "dft", "energy_above_hull_meV_per_atom": 13, "magnetic_order": "none"}, "notes_on_the_results": {"notes": ["The free electrons' plasma energy is 4.47 eV (5.2 across c and 2.6 along c). The plasmon is given for light polarised across c, where the crystal conducts best. That polarisation's ε₁ first rises through zero at 1.32 eV, but with an ε₂ of 18 that is too damped to count as a plasmon. The lowest zero that is sharp, or has little loss, is the plasmon at 14.66 eV.", "For light polarised across c, the ε₂ of the transitions between bands is already over 1 at 0.3 eV, the lowest energy that is looked at, so no onset is given. A clear window, in which it stays under 1 just above the plasmon, is looked for only where the plasmon lies under 5 eV.", "The absorption of a small sphere of it in water has no strong, clear peak between 0.5 and 5 eV, but rises to 41 μm² per μm³ by 5 eV. The sphere's plasmon needs ε₁ near −3.5 and a small ε₂.", "From 3.75 eV to 5.14 eV, ε₁ is negative for one polarisation and positive for another, and that is the widest of several such stretches. But to count as hyperbolic it has to be larger in size than ε₂ in both, and no such range is 0.05 eV wide. Within that stretch it comes nearest at 4.90 eV, where ε is −3.0 + 13i across c and 2.4 + 10i along c."]}, "run_times": {"this_property": ["r²SCAN single point with independent-particle optics (8 atoms, 392 k-points, 116 bands, k·p interpolation between the k-points): 91 s on 4 vCPUs (AMD EPYC)."]}}